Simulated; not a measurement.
{"step": "CH2CCHCCH* → CHCCHCCH* + H*", "face": "Mo(321)", "about": "Part of a network of reactions for the thermal atomic layer deposition of Mo on itself. The slab was cut from the crystal at rev-vdW-DF2's lattice (a = 3.149 Å), and is 8.2 Å thick, with its lowest 45% of atoms held. It has narrow (110) terraces, between close-packed steps. In rev-vdW-DF2's tests of this slab with Cl, CO and an adatom, a finer k-mesh than the energies' moved an energy of adsorption by up to 0.02 eV (0.9%), a wider cell (where the site was the same) by 0.010 eV (0.5%), and more held layers by 0.007 eV (0.4%), where the percentages are of those energies' mean size.", "method": "Plane-wave PAW DFT in our DFT code. rev-vdW-DF2 made the structures and vibrations, from starts that learned potentials proposed, and r²SCAN+rVV10, optB88-vdW and RPBE are single points on those structures. optB88-vdW is close kin to rev-vdW-DF2, so their agreement shows little, and RPBE has no dispersion, so it binds large fragments too weakly. A star marks what is adsorbed. Each fragment is alone in its cell on a clean face, where a film that grows is crowded and rough. Energies are electronic, with no zero-point energy unless they say so. The slab is Mo66, with its lowest 30 atoms held, in a cell of 1.11 nm² by 25 Å, with a dipole correction. Its k-mesh is 2×2 shifted for structures and 3×3 for energies, which are extrapolated from a Gaussian smearing of 0.2 eV. Each energy had a search for lower electronic states. rev-vdW-DF2's also tested for a magnet, and the other methods have spin only where it found one. Wavenumbers are with the slab held still, so by the reduced mass the stretch of a bond to one of its atoms is too low, by up to about half where that atom is much the lighter. Reactants and products are each at their lowest found, and apart, from runs that aren't among those timed here. Free molecules and solids were relaxed in rev-vdW-DF2 too, in cells and meshes of their own, and each method has one cutoff for them and the slab. Atoms count as bonded within 1.22 times the sum of their covalent radii plus 0.1 Å, and hollows of different stacking aren't told apart.", "search": "The learned potential PET-MAD began 18 scans and 40 guesses with the bonds half made, and refined the lowest, which it also tried at 24 other places. Another learned potential climbed from 32 copies of the lowest tops. DFT tried 2 of the lowest paths, and a lower one may exist. Moves between sites and conformers are taken to be faster than the step. One calculator jumped between all these structures, which is the likely cause of any warning on its trajectory's energy.", "known_errors": ["Against 15 barriers of small molecules on Ru, Rh, Ir and NiAl, derived from measurements (three are those of functionals that match molecular beams, one of them RPBE), the mean absolute error was 0.41 eV (46% of the mean size) in rev-vdW-DF2, 0.50 (55%) in r²SCAN+rVV10, 0.35 (39%) in optB88-vdW and 0.16 (18%) in RPBE. On average rev-vdW-DF2 put the 7 from the gas 0.56 eV (77%) too low, the 5 splittings on the surface 0.29 eV (31%) too low and the 3 recombinations 0.28 eV (22%) too high. In rev-vdW-DF2, 29 differences between them of over 0.2 eV (0.87 on average) were 58% off, and 86% had the right sign. So rev-vdW-DF2 missed our pass mark (0.2 eV and 25%, with differences under 50% off and 85% right in sign). RPBE met it. Trends between faces are barely tested. No measured case had a halogen, a precursor or a large ligand, or was on Mo or a silicide.", "A random 162 steps were searched again on PET-MAD alone, about three times as hard and from another seed. In rev-vdW-DF2 its top was over 0.1 eV lower (about 14% of a typical barrier) in 24, and that much higher in 11. Only 10 of the lower ones were converged saddles that lead to the products, and those were at most 0.5 eV lower.", "As a test of the program alone, VASP made r²SCAN+rVV10 single points on the same structures for 1099 steps of smaller fragments without spin. Its barriers differed from our DFT code's by a mean 0.004 eV (0.6% of their mean size), and by at most 0.03."], "outcome": "The top is a saddle that was converged on DFT's forces, with a negative curvature along its mode. DFT relaxations from its two sides gave the structures before and after it. Those could stop at 0.05 eV/Å, so either may be a shelf and no true minimum.", "top_above_the_reactants_eV": {"rev-vdW-DF2": 0.39, "r²SCAN+rVV10": 0.35, "optB88-vdW": 0.49, "RPBE": 0.57, "range": "0.22 eV, 49% of their mean size (0.14 eV without RPBE)"}, "top_above_the_free_molecule_eV": {"rev-vdW-DF2": -5.57, "r²SCAN+rVV10": -6.06, "optB88-vdW": -5.2, "RPBE": -3.91, "range": "2.15 eV, 41% of their mean size (0.86 eV without RPBE)", "signs": "agree"}, "reaction_energy_eV": {"rev-vdW-DF2": -0.47, "r²SCAN+rVV10": -0.58, "optB88-vdW": -0.4, "RPBE": -0.33, "range": "0.25 eV, 56% of their mean size (0.18 eV without RPBE)", "signs": "agree"}, "rates": {"about": "By transition-state theory, at kT/h over the highest in free energy of the top and the two sides, with no tunnelling, diffusion or count of equivalent paths. Where two fragments meet, a constant is per site, and is to be multiplied by both coverages. The adsorbate's atoms vibrate harmonically on a rigid slab, with imaginary modes and those under 50 cm⁻¹ raised to that, which understates the entropy of what is loosely bound.", "°C": [200, 300, 400], "forward": {"rev-vdW-DF2_zero_point_change_to_the_top_eV": -0.14, "rev-vdW-DF2_prefactor_over_the_top_at_300_°C_per_s": "4.2e+12", "log10_rate_constant_per_s": {"rev-vdW-DF2": [10.0, 10.4, 10.8], "r²SCAN+rVV10": [10.3, 10.8, 11.1], "optB88-vdW": [8.9, 9.6, 10.1], "RPBE": [8.0, 8.8, 9.4], "range": [2.3, 2.0, 1.7], "range_without_RPBE": [1.4, 1.2, 1.0]}}, "backward": {"rev-vdW-DF2_zero_point_change_to_the_top_eV": -0.01, "rev-vdW-DF2_prefactor_over_the_top_at_300_°C_per_s": "6.7e+12", "log10_rate_constant_per_s": {"rev-vdW-DF2": [3.8, 5.4, 6.5], "r²SCAN+rVV10": [3.0, 4.7, 5.9], "optB88-vdW": [3.5, 5.2, 6.3], "RPBE": [3.3, 5.0, 6.2], "range": [0.8, 0.7, 0.6], "range_without_RPBE": [0.8, 0.7, 0.6]}}, "from_the_gas": {"about": "Of an ideal gas that is trapped at every collision, and then either leaves or takes this step, on 15 sites a nm².", "collisions_per_site_and_s_at_10_Pa": [10000.0, 9200.0, 8500.0], "log10_chance_per_collision": {"rev-vdW-DF2": [0.0, 0.0, 0.0], "r²SCAN+rVV10": [0.0, 0.0, 0.0], "optB88-vdW": [0.0, 0.0, 0.0], "RPBE": [0.0, 0.0, 0.0], "range": [0.0, 0.0, 0.0], "range_without_RPBE": [0.0, 0.0, 0.0]}}}, "in_rev-vdW-DF2": {"apart": {"CH2CCHCCH*": "C to 3 Mo; C to 4 Mo; C to 1 Mo (×2); C to 2 Mo", "CHCCHCCH*": "C to 2 Mo (×2); C to 1 Mo; C to 4 Mo; C to 3 Mo", "H*": "H to 2 Mo"}, "along_the_path": {"before": {"eV_against_the_top_on_the_structures_mesh": -0.33, "parting_C7–H9_Å": 1.14, "bonded": "C to 3 Mo; C to 4 Mo; C to 1 Mo; C to 2 Mo (×2); H to 1 Mo"}, "top": {"eV_against_the_top_on_the_structures_mesh": 0.0, "parting_C7–H9_Å": 1.5, "bonded": "C to 3 Mo; C to 4 Mo; C to 1 Mo; C to 2 Mo (×2); H to 1 Mo"}, "after": {"eV_against_the_top_on_the_structures_mesh": -0.81, "parting_C7–H9_Å": 2.77, "bonded": "C to 3 Mo; C to 4 Mo; C to 1 Mo; C to 2 Mo (×2); H to 2 Mo"}}, "at_the_top": {"bonds_to_the_slab_Å": {"C1–Mo(s)": [2.19, 2.21, 2.29], "C3–Mo(s)": [2.27, 2.32, 2.43, 2.46], "C4–Mo(s)": [2.33], "C6–Mo(s)": [2.13, 2.29], "C7–Mo(s)": [2.13, 2.48], "H9–Mo(s)": [1.86]}, "own_bonds_Å": {"C1–H2": 1.11, "C1–C3": 1.47, "C3–C4": 1.46, "C4–H5": 1.1, "C4–C6": 1.4, "C6–C7": 1.42, "C7–H8": 1.1}, "bader_charge_e": -2.21, "bader_charges_e": {"C1": -0.69, "H2": 0.04, "C3": -0.53, "C4": -0.11, "H5": 0.03, "C6": -0.44, "C7": -0.38, "H8": 0.05, "H9": -0.18}, "work_function_eV": {"clean": 4.45, "with_it": 4.22}, "d_band_centre_of_the_bonded_atoms_when_clean_eV": -0.19, "largest_move_of_a_slab_atom_Å": 0.14, "wavenumbers_cm-1": "1032i 186 224 282 320 361 387 422 444 501 555 576 716 743 801 821 928 1007 1056 1067 1159 1253 1429 1499 2897 2968 2982", "structure_Å": "C1 0.00 0.00 0.81; H2 -0.15 0.52 1.77; C3 1.40 -0.22 0.45; C4 2.47 0.22 1.33; H5 2.21 0.79 2.23; C6 3.82 0.00 1.01; C7 5.05 0.45 1.54; H8 5.41 0.10 2.52; H9 4.95 1.95 1.64; Mo(s) 0.03 0.68 -1.38; Mo(s) 0.07 -2.06 0.00; Mo(s) -2.04 -0.12 0.02; Mo(s) 2.04 -1.26 -1.47; Mo(s) 2.96 1.25 -0.71; Mo(s) 4.96 -0.75 -0.63; Mo(s) 5.90 1.72 0.05"}}, "notes": ["No barrier was sought between the gas and its adsorbed state."], "run_times": ["a search for a fragment's poses with the learned potential PET-MAD (75 atoms): 491 s on 16 vCPUs (Intel Xeon).", "a search for a step's saddles with the learned potential PET-MAD (75 atoms): 749 s on 16 vCPUs (Intel Xeon).", "rev-vdW-DF2 search for a saddle and its ends in our DFT code, with the learned potential PET-MAD choosing the steps (75 atoms): 710 s on 16 vCPUs (Intel Xeon).", "rev-vdW-DF2 relaxation of a slab in our DFT code (66 atoms): 29 s on 16 vCPUs (AMD EPYC).", "rev-vdW-DF2 single point on a slab in our DFT code, with a search for lower electronic states, 3 runs (66 to 75 atoms): 16 to 379 s each on 16 vCPUs (AMD EPYC, Intel Xeon).", "r²SCAN+rVV10 single point on a slab in our DFT code, with a search for lower electronic states, 2 runs (66 to 75 atoms): 117 to 514 s each on 16 vCPUs (AMD EPYC, Intel Xeon).", "optB88-vdW single point on a slab in our DFT code, with a search for lower electronic states, 2 runs (66 to 75 atoms): 36 to 181 s each on 16 vCPUs (AMD EPYC, Intel Xeon).", "RPBE single point on a slab in our DFT code, with a search for lower electronic states, 2 runs (66 to 75 atoms): 34 to 156 s each on 16 vCPUs (AMD EPYC, Intel Xeon).", "searches for saddles and their ends with a learned potential, and not DFT (75 atoms): 7 s on one shared H100.", "rev-vdW-DF2 force constants of an adsorbate by finite differences in our DFT code, 2 runs (75 atoms): 403 to 1,409 s each on 16 vCPUs (AMD EPYC, Intel Xeon)."]}